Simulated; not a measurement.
{"formula": "FeTi2O2(PO4)2", "space_group": "P2_1/c", "property": "dielectric response", "method": {"name": "r²SCAN+U (U = 2.5 eV on Fe and 1.4 eV on Ti) finite displacements for the vibrations and the Born charges, by forces and Berry phases, and HSE06 perturbation theory for the electronic permittivity, at 0 K, in its magnetic order", "program": "dft", "known_error": "In our tests of this method on magnetic insulators in which HSE06 gave a value, most of them with a U, the electronic permittivity was typically 5% from the measured one (12 crystals, whose mean errors reached 10%), and the static one typically 7% (15, many measured at room temperature, whose mean errors reached 21%)."}, "notes": ["Perturbation theory here doesn't take r²SCAN with spin, so the electronic permittivity is HSE06's, on the same structure.", "The indices and the reflectance, at normal incidence, hold well below the gap and above the vibrations, and the polarisability is by Clausius and Mossotti's relation. A single permittivity is a mean over directions, and the single index and the reflectance follow from the mean electronic permittivity. The principal indices are listed lowest first, and the birefringence is their spread.", "Tensors have x along a and y in the plane of a and b, and a Born tensor is that of the atom at its site's listed position, with a row for each direction of the field. An element's sites are numbered in the structure's order.", "The listed frequencies are harmonic, at Γ and transverse, with each degenerate set given once. Stability away from Γ wasn't calculated.", "The remaining notes are on the crystal's structure and ground state.", "In our tests on oxides, the gap in r²SCAN with a U missed measured ones by 0.5 eV on average, and was about as often too wide as too narrow.", "r²SCAN+U can choose the wrong magnetic order, or give one to a crystal that really has none."], "caution": "The crystal's structure or ground state is in some doubt; see the notes after the results.", "structure": {"cell": {"a": 7.379, "b": 7.393, "c": 7.354, "beta": 119.22}, "sites": [["Fe", "2a", 0, 0, 0], ["Ti", "4e", 0.2668, 0.2239, 0.7911], ["P", "4e", 0.2475, 0.623, 0.9981], ["O", "4e", 0.0583, 0.7495, 0.9068], ["O", "4e", 0.2277, 0.0036, 0.3226], ["O", "4e", 0.2348, 0.1629, 1.0031], ["O", "4e", 0.2562, 0.5106, 0.1769], ["O", "4e", 0.441, 0.7409, 0.0778]], "relaxed_in": "r²SCAN+U (U = 2.5 eV on Fe and 1.4 eV on Ti)", "starting_structure": "a calculated one from the Materials Project"}, "values": {"static_permittivity": 11.7, "electronic_permittivity": 3.69, "ionic_permittivity": 7.97, "refractive_index": 1.92, "principal_refractive_indices": [1.869, 1.879, 2.011], "birefringence": 0.142, "reflectance_below_the_gap": 0.099, "electronic_polarisability_Å3_per_formula_unit": 19.8, "static_permittivity_tensor": [[13.6, 0, -2.5], [0, 9.41, 0], [-2.5, 0, 12.0]], "electronic_permittivity_tensor": [[3.76, 0, -0.27], [0, 3.53, 0], [-0.27, 0, 3.77]], "born_charges_e": [{"site": "Fe", "mean": 2.29, "tensor": [[2.26, 0.13, -0.08], [0.1, 2.53, 0.21], [-0.28, -0.26, 2.06]]}, {"site": "Ti", "mean": 5.28, "tensor": [[5.6, 0, -0.88], [0.61, 4.57, 0.48], [-0.7, 0.24, 5.68]]}, {"site": "P", "mean": 4.58, "tensor": [[4.78, 0.53, 0.33], [0.26, 4.65, -0.35], [0.18, 0.16, 4.31]]}, {"site": "O1", "mean": -2.13, "tensor": [[-2.58, 0.67, -0.79], [0.81, -2.17, 0.28], [-0.66, 0.15, -1.63]]}, {"site": "O2", "mean": -2.05, "tensor": [[-1.31, -0.34, 0.14], [-0.41, -2.49, 0.61], [0.24, 0.94, -2.36]]}, {"site": "O3", "mean": -2.38, "tensor": [[-2.53, -0.42, 1.84], [-0.5, -1.33, 0.2], [1.64, 0.16, -3.29]]}, {"site": "O4", "mean": -2.17, "tensor": [[-1.44, -0.89, 0.62], [-0.61, -2.85, 1.36], [0.5, 1.3, -2.22]]}, {"site": "O5", "mean": -2.27, "tensor": [[-3.65, -1.08, -1.21], [-1.19, -1.66, -0.5], [-1.06, -0.42, -1.52]]}], "infrared_active_frequencies_cm-1": [112, 134, 148, 154, 168, 183, 194, 207, 217, 220, 223, 242, 266, 276, 287, 297, 311, 314, 329, 335, 350, 363, 367, 382, 390, 397, 435, 467, 486, 538, 565, 603, 617, 625, 629, 657, 810, 990, 993, 1008, 1019, 1036, 1046, 1123, 1140], "permittivity_that_each_adds": [0.0, 0.05, 0.05, 0.01, 0.23, 0.55, 0.0, 0.71, 0.0, 0.04, 0.01, 0.18, 0.05, 0.16, 0.12, 0.02, 0.18, 0.28, 0.76, 0.05, 1.34, 0.06, 0.0, 0.46, 0.05, 0.48, 0.06, 0.08, 0.13, 0.02, 0.07, 0.05, 0.01, 0.01, 0.01, 0.8, 0.02, 0.19, 0.05, 0.25, 0.24, 0.02, 0.08, 0.0, 0.04], "other_optical_frequencies_cm-1": [106, 115, 124, 145, 151, 151, 169, 176, 201, 221, 234, 256, 276, 285, 292, 313, 323, 341, 355, 374, 387, 393, 393, 416, 447, 478, 569, 570, 608, 615, 618, 635, 656, 800, 983, 989, 1009, 1031, 1033, 1064, 1066, 1114], "highest_polar_longitudinal_frequency_cm-1": 1223}, "ground_state": {"method": "r²SCAN+U", "program": "dft", "energy_above_hull_meV_per_atom": 0, "magnetic_order": "ferromagnetic", "kind_of_order_is_decided_in_this_method": false}, "notes_on_the_results": {"notes": ["Of the 7.97 that the ions add to the mean permittivity, 1.34 comes from the vibration at 350 cm⁻¹ (kinetic energy 63% O and 34% Ti), 0.80 from that at 657 cm⁻¹ (85% O and 12% Ti) and 0.76 from that at 329 cm⁻¹ (63% O, 24% Ti and 11% Fe). The lowest vibration that adds 0.1 or more is at 168 cm⁻¹ (53% Fe and 39% O), and adds 0.23. The polar vibrations' mean frequency, weighted by what each adds and taken over inverse squares, is 305 cm⁻¹. That leaves out those under 154 cm⁻¹, which together add only 0.10.", "The lowest optical vibration's kinetic energy is 86% O, and the highest one's 66% O and 34% P.", "The structure's symmetry forbids piezoelectricity.", "For comparison, the crystal was relaxed again and calculated wholly in PBEsol, with a U of 3.5 eV on Fe. Its volume there is 0.1% larger. That gives a mean electronic permittivity of 4.30 and a static one of 12.8, with the lowest vibration at 108 cm⁻¹. That relaxation, and any run in PBEsol with phonons or Berry phases, count in this record's times, but not in its values.", "The remaining notes are on the crystal's structure and ground state.", "The magnetic order is undecided, since the lowest states are too close to rank with confidence."]}, "run_times": {"this_property": ["r²SCAN+U finite-difference Γ-point phonons with their ground state (30 atoms, 48 k-points, spin-polarised): 47 min on 16 vCPUs (AMD EPYC).", "r²SCAN+U single point with Berry-phase polarisation, 46 runs (30 atoms, 4×4×4 k-mesh, spin-polarised): 2.1 to 6.3 min each on 16 vCPUs (AMD EPYC), summing to 2.6 h.", "HSE06 single point (30 atoms, 16 k-points, spin-polarised): 8.3 min on 16 vCPUs (AMD EPYC).", "HSE06 DFPT permittivity and Born charges with their ground state (30 atoms, 16 k-points, spin-polarised): 23 min on 32 vCPUs (AMD EPYC).", "PBEsol+U single point, 2 runs (30 atoms, 3×3×3 k-mesh, spin-polarised): 25 to 37 s each on 4 vCPUs (AMD EPYC).", "PBEsol+U single point (30 atoms, 5×5×5 k-mesh, spin-polarised): 28 s on 16 vCPUs (AMD EPYC).", "PBEsol+U search for the lowest filling of the orbitals (30 atoms, 8 k-points, spin-polarised, light settings): 1.9 min on 4 vCPUs (AMD EPYC).", "PBEsol+U relaxation (30 atoms, 3×3×3 k-mesh, spin-polarised, 7 steps): 19 s on 16 vCPUs (AMD EPYC).", "PBEsol+U single point with band energies, 2 runs (30 atoms, 5×5×5 k-mesh, spin-polarised): 25 s (bands at 18 k-points) and 37 s (bands at 75 k-points) on 16 vCPUs (AMD EPYC).", "PBEsol+U DFPT Γ-point phonons, permittivity and Born charges with their ground state (30 atoms, 48 k-points, 4×4×4 k-mesh for the field's response in a reduced basis, spin-polarised): 62 min on 16 vCPUs (AMD EPYC).", "Together these used 86 vCPU-hours."]}}